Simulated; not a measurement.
{"formula": "BiOCl", "space_group": "P4/nmm", "property": "the optical frequencies, with the atoms that move in each", "method": {"name": "lattice dynamics at Γ, starting from the crystal as relaxed in HSE06+D3", "program": "our DFT code", "run_in": "HSE06+D3", "as_run": ["Our DFT code calculated the vibrations at Γ by perturbation theory in HSE06+D3, for the relaxed crystal."], "in_general": "The harmonic frequencies at the zone centre of the primitive cell are calculated in the ground state's own method and magnetic order, for a metal or an insulator. They leave out the longitudinal shift, anharmonicity and the rest of the zone, so they can't show that a crystal is stable. Against 15 or more crystals' measurements, r²SCAN's and HSE06's highest frequency was typically 2 or 3% off, more if soft. Our DFT code gives the force constants, or VASP the forces on displaced atoms, from which our own scripts take them. The scripts impose the crystal's symmetry and the acoustic sum rule, and find the modes."}, "notes": ["Our DFT code calculated the vibrations at Γ by perturbation theory in HSE06+D3, for the relaxed crystal."], "structure": {"origin_choice": 2, "cell": {"a": 3.854, "c": 7.255}, "sites": [["Bi", "2c", 0.25, 0.25, 0.1721], ["O", "2a", 0.75, 0.25, 0], ["Cl", "2c", 0.25, 0.25, 0.6465]], "relaxed_in": "HSE06+D3", "starting_structure": "a measured one from the Crystallography Open Database"}, "values": {"lowest_optical_vibration_at_Γ_in_cm⁻¹": 71, "highest_vibration_at_Γ_without_the_longitudinal_shift_in_cm⁻¹": 501}, "notes_on_the_results": {"notes": ["Optical vibrations at Γ in cm⁻¹, each with the element that has the largest share of its kinetic energy: 71 (×2, 100% Bi), 93 (×2, 79% Cl), 138 (84% Cl), 155 (79% Bi), 159 (×2, 100% Cl), 209 (79% Cl), 294 (×2, 90% O), 412 (100% O), 463 (×2, 100% O), 501 (93% O). In a polar crystal these are the transverse frequencies.", "Each element's frequency in cm⁻¹, if one of its atoms moved in every primitive cell, all in step, with the other atoms held, as a root mean square over sites and directions: Bi 99, O 406 and Cl 153. That leaves out the forces between an atom and its own copies, the nearest 3.9 Å away, so an atom that moved alone could be far faster. The root mean square of all the frequencies at Γ, with the three acoustic ones as zero, is 257 cm⁻¹."]}, "run_times": {"this_calculation": ["Our DFT code, HSE06+D3 DFPT Γ-point phonons with their ground state (6 atoms, 108 k-points): 99 s on 16 vCPUs (AMD EPYC)."]}}